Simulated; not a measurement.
{"fragment": "NiCl2", "formula": "NiCl2", "covered_by": "I*, 6 in the cell, or 5.7 a nm²", "face": "δ-Ni₂Si(100)", "about": "Part of a network of reactions for the thermal atomic layer deposition of Ni2Si on itself. The slab was cut from the crystal at rev-vdW-DF2's lattice (a = 5.016, b = 3.715, c = 7.040 Å), and is 6.9 Å thick, with its lowest 44% of atoms held and Ni outermost. In rev-vdW-DF2 it had the lowest surface energy, by only 1 to 3%, of 57 endings of 9 low-index faces that aren't polar, each in its smallest cell, at chemical potentials midway between those of the film's equilibria with its two neighbouring solids. In rev-vdW-DF2's tests of this slab with Cl, CO and an adatom, a finer k-mesh than the energies' moved an energy of adsorption by up to 0.007 eV (0.5%), a wider cell (where the site was the same) by 0.009 eV (0.7%), and more held layers by 0.07 eV (5.0%), where the percentages are of those energies' mean size. The film is taken to be this form of the crystal, though it may grow in another, or be amorphous.", "method": "Plane-wave PAW DFT in our DFT code. rev-vdW-DF2 made the structures and vibrations, from starts that learned potentials proposed, and r²SCAN+rVV10, optB88-vdW and RPBE are single points on those structures. optB88-vdW is close kin to rev-vdW-DF2, so their agreement shows little. RPBE has no dispersion, so it binds large fragments too weakly, to the slab and to each other. A star marks what is adsorbed. Energies are electronic, with no zero-point energy unless they say so. PET-MAD ran with D3 dispersion. The slab is Ni48Si24, with its lowest 32 atoms held, in a cell of 1.05 nm² by 22.5 Å, with a dipole correction. Its k-mesh is 2×2 shifted for structures and 3×3 for energies, which are extrapolated from a Gaussian smearing of 0.2 eV. Each energy had a search for lower electronic states. rev-vdW-DF2's also tested for a magnet, and the other methods have spin only where it found one. In a bond or a structure the slab's atoms are marked (s) and the layer's (l), and z is from the slab's highest atom under the layer alone. Atoms count as bonded within 1.22 times the sum of their covalent radii plus 0.1 Å, and hollows of different stacking aren't told apart. Wavenumbers are with the slab held still, so by the reduced mass the stretch of a bond to one of its atoms is too low, by up to about half where that atom is much the lighter. The layer is held still too, so the stretch of a heavy atom's bond to one of its light atoms can be several times too low. The layer's copies are spectators, and whatever the equation names is added to them. Every structure has that same count, which stay whole on the slab but are arranged anew, and its energy is taken against the layer alone, as its own search arranged it, which needn't be the lowest way. What is added can squeeze the spectators into the rest of a small cell, which can cost more than on a wide face at this coverage. Only a metal atom that is added, bare or in a complex, may bond to spectators, and not if one of its ligands is their like. Any other bond to one counts as another species, and so as another step. Whether such a layer would form, or last at a process's temperature, isn't tested here.", "the_layer_alone_in_rev-vdW-DF2": {"copies_by_their_bonds": {"I to 1 Ni and 1 Si": 4, "I to 2 Ni": 2}}, "known_errors": ["Against 9 binding energies of H, O and small molecules on Ru, Rh and Ir, derived from measurements, the mean absolute error was 0.33 eV (29% of the mean size) in rev-vdW-DF2, 0.49 (43%) in r²SCAN+rVV10, 0.33 (29%) in optB88-vdW and 0.29 (25%) in RPBE. In rev-vdW-DF2, all of them were too strong. RPBE's error is mostly that of NH₃ and two alkanes, which it binds too weakly or not at all. In rev-vdW-DF2, 7 differences between them of over 0.2 eV (0.61 on average) were 25% off, and 100% had the right sign. So rev-vdW-DF2 missed our pass mark (0.2 eV and 25%, with differences under 50% off and 85% right in sign). Trends between faces are barely tested. No measured case had a halogen, a precursor or a large ligand, or was on Mo or a compound.", "In all 26 whole reactions that were checked against tabulated enthalpies (of metal halides, carbonyls and RuO₄), all four methods put the way from the gaseous precursor to the film too far uphill, by a mean 1.6 to 1.9 eV a molecule (47% to 57% of the mean size). Their spread doesn't show this error, and how it's shared among the steps is unknown.", "That check is of clean faces. Among spectators only two values were checked, water's binding among O on Ru and CO's barrier to burning among O on Rh (with 0.44 of a layer, against the measured 0.5), and the mean absolute error was 0.18 eV (20% of the mean size) in rev-vdW-DF2, 0.33 (37%) in r²SCAN+rVV10, 0.18 (21%) in optB88-vdW and 0.27 (30%) in RPBE. These are too few for a pass.", "A lower arrangement may exist. A fragment that is no step's reactant has seldom had such a start.", "Of 161 random states and tops on covered faces, a search twice as long from another seed found one lower by over 0.1 eV for 29 (18%), by 1.12 eV at most, and only a higher one for 25. It found one for 1 of the 2 that had none.", "In 14 random cases with no spin in the narrower cells, VASP's r²SCAN+rVV10 gave the saddles' heights over their two ends within 0.008 eV of this program's on average (1.0% of their mean size), and 0.04 eV at worst."], "search": "The learned potential PET-MAD relaxed 56 starts, and then 32 changes to the lowest. The starts brought the free molecule down onto the layer or into a hole in it, or took its poses from the clean face, so a lower form may lie behind a barrier. Some were set aside, as it broke up (8 starts); two spectators came within bonding distance (1 start). Another learned potential relaxed the lowest again. DFT relaxed 2 of the proposed structures.", "reaction": "NiCl2(g) → NiCl2*", "its_energy_eV": {"covered": {"rev-vdW-DF2": -3.68, "r²SCAN+rVV10": -3.63, "optB88-vdW": -3.46, "RPBE": -1.69, "range": "1.99 eV, 64% of their mean size (0.22 eV without RPBE)", "signs": "agree"}, "clean": {"rev-vdW-DF2": -3.88, "r²SCAN+rVV10": -3.69, "optB88-vdW": -3.79, "RPBE": -2.74}}, "rise_from_the_clean_face_eV": {"rev-vdW-DF2": 0.21, "r²SCAN+rVV10": 0.06, "optB88-vdW": 0.33, "RPBE": 1.06, "range": "1.00 eV, 241% of their mean size (0.27 eV without RPBE)", "signs": "agree"}, "entrance": "PET-MAD pressed the molecule through the layer onto the slab and lifted it off in several ways, and DFT relaxed only the highest point of the lowest one or two, with the height of its centre held and springs that keep its bonds from stretching far, which can raise it. A point whose layer then moved by over 0.8 Å is passed over, so the easiest way in may be lower. It lay 2.2 Å from the slab, and at -0.82 eV against the free molecule in rev-vdW-DF2. So no clear barrier over the gas was seen, but the potential may hide one further in. The layer moved by up to 0.3 Å in that relaxation, so a point further in may lie higher.", "in_rev-vdW-DF2": {"bonded": "Ni to 4 Ni and 2 Si; Cl to 1 Ni (×2); Ni to a spectator's I", "bonded_on_the_clean_face": "Ni to 2 Ni and 2 Si; Cl to 1 Ni; Cl to 2 Ni", "bonds_to_the_slab_Å": {"Ni1–Si(s)": [2.33, 2.33], "Ni1–Ni(s)": [2.56, 2.62, 2.76, 2.76], "Cl2–Ni(s)": [2.24], "Cl3–Ni(s)": [2.24]}, "own_bonds_Å": {"Ni1–Cl2": 2.38, "Ni1–Cl3": 2.38}, "bader_charge_e": -0.77, "bader_charges_e": {"Ni1": 0.21, "Cl2": -0.49, "Cl3": -0.49}, "work_function_eV": {"the_layer_alone": 5.16, "with_it": 5.14}, "wavenumbers_cm-1": "88 107 118 138 167 178 205 245 256", "to_the_nearest_spectators_Å": ["Ni1–I(l) 2.65", "Cl2–I(l) 3.77", "Cl3–I(l) 3.77"], "structure_Å": "Ni1 0.00 0.00 0.49; Cl2 0.47 -2.04 1.64; Cl3 -2.06 0.36 1.64; Ni(s) -0.53 -0.56 -1.95; Ni(s) 1.20 1.27 -1.45; Si(s) -1.01 1.64 -0.82; Si(s) 1.69 -0.92 -0.82; Ni(s) -2.57 -0.04 -0.51; Ni(s) 0.09 -2.57 -0.51; I(l) 1.54 1.62 1.93; I(l) 3.28 -4.54 1.74; I(l) -4.72 3.03 1.74"}, "doubts": ["Some of these results are doubtful; see the notes after them."], "notes_on_the_results": {"doubts": ["On PET-MAD 8 of 56 starts of NiCl2* broke up, so it may split where it reaches the slab, as most of those starts put it in a ready hole in the layer. Its state is only the lowest that stayed whole."]}, "run_times": ["a search for a fragment's layers with the learned potential PET-MAD (82 atoms): 1,012 s on 16 vCPUs (AMD EPYC).", "anneals by molecular dynamics, and relaxations with a learned potential, and not DFT (78 atoms): 115 s on one shared H100.", "relaxations with a learned potential, and not DFT, 2 runs (78 to 81 atoms): 1 s each on one shared H100.", "rev-vdW-DF2 relaxation of a slab in our DFT code, 6 runs (78 to 81 atoms): 66 to 283 s each on 16 vCPUs (AMD EPYC, Intel Xeon).", "rev-vdW-DF2 single point on a slab in our DFT code, with a search for lower electronic states, 6 runs (78 to 81 atoms): 25 to 434 s each on 16 vCPUs (AMD EPYC, Intel Xeon).", "a search for a fragment's poses with the learned potential PET-MAD (75 atoms): 474 s on 16 vCPUs (AMD EPYC).", "a search for a fragment's poses among spectators with the learned potential PET-MAD (81 atoms): 1,099 s on 16 vCPUs (Intel Xeon).", "r²SCAN+rVV10 single point on a slab in our DFT code, with a search for lower electronic states, 4 runs (78 to 81 atoms): 121 to 2,149 s each on 16 vCPUs (AMD EPYC, Intel Xeon).", "optB88-vdW single point on a slab in our DFT code, with a search for lower electronic states, 4 runs (78 to 81 atoms): 61 to 536 s each on 16 vCPUs (AMD EPYC, Intel Xeon).", "RPBE single point on a slab in our DFT code, with a search for lower electronic states, 4 runs (78 to 81 atoms): 38 to 278 s each on 16 vCPUs (AMD EPYC, Intel Xeon).", "rev-vdW-DF2 force constants of an adsorbate by finite differences in our DFT code (81 atoms): 328 s on 16 vCPUs (Intel Xeon).", "rev-vdW-DF2 relaxation with a molecule's height held in our DFT code, with the learned potential PET-MAD choosing the steps (81 atoms): 222 s on 16 vCPUs (Intel Xeon)."]}